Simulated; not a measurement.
{"material": "amorphous Si₃₉Bi₃₃Pb₂₈ oxide", "nominal_atomic_percent": {"Bi": 12.92, "O": 60.86, "Pb": 10.96, "Si": 15.26}, "how_its_cells_were_made": "The learned potential PET-MAD-S 1.6 cooled 6 melts of about 98 atoms (starting temperature 3800 to 4300 K) at 83 to 95 K/ps, with its pressure corrected to DFT's, to 45% of their starting temperature, and then to 300 K in a few ps. VASP, in r²SCAN+rVV10 without spin, then relaxed each glass's atoms and volume at 0 K. Springs kept the hot anions from pairing. So fast a quench leaves more disorder than a real glass has, and the composition may really crystallise or unmix.", "cell": "Number 4 of 6. One cell's values scatter about the glass's.", "atoms_in_the_cell": {"Bi": 12, "O": 58, "Pb": 10, "Si": 15}, "structure": {"method": "A learned potential's quench, last relaxed in r²SCAN+rVV10 by our DFT code.", "cubic_cell_side_angstrom": 11.63, "positions_angstrom": {"Bi": [[4.88, 1.99, 10.27], [5.46, 3.79, 6.19], [6.63, 4.95, 9.18], [6.95, 6.1, 3.38], [1.57, 3.48, 8.89], [3.35, 7.51, 2.12], [6.95, 1.36, 4.1], [1.41, 1.12, 6.18], [6.95, 10.42, 8.99], [10.11, 7.8, 10.71], [8.36, 9.29, 5.09], [2.6, 9.02, 6.32]], "O": [[7.61, 8.32, 9.21], [5.87, 8.62, 6.29], [0.07, 0.06, 3.26], [7.83, 4.37, 1.62], [11.26, 2.96, 9.53], [4.95, 1.37, 3.49], [9.38, 5.39, 4.53], [4.72, 10.89, 6.42], [10.85, 0.11, 5.83], [7.29, 1.83, 1.84], [0.04, 6.59, 11.37], [5.33, 3.57, 2.03], [2.54, 5.67, 2.86], [6.93, 0.19, 10.89], [6.51, 3.34, 11.27], [9.33, 9.19, 7.41], [2.86, 2.48, 2.27], [3.78, 11.5, 11.17], [2.62, 2.31, 10.21], [7.24, 9.29, 0.79], [1.27, 8.97, 2.76], [6.54, 10.45, 4.52], [5.07, 3.62, 8.84], [5.47, 6.88, 2.06], [1.78, 4.84, 10.45], [1.02, 9.34, 7.77], [1.64, 7.26, 9.38], [7.99, 8.03, 3.46], [5.27, 9.54, 9.88], [9.78, 6.89, 8.8], [11.28, 2.14, 0.44], [2.69, 6.82, 0.21], [9.23, 10.91, 3.83], [9.18, 1.66, 10.52], [7.09, 3.47, 4.7], [3.47, 1.64, 6.72], [9.16, 11.54, 0.91], [5.17, 0.63, 8.57], [10.29, 5.0, 2.04], [8.7, 6.52, 0.44], [8.96, 10.68, 10.01], [7.4, 4.21, 7.36], [1.44, 7.72, 5.11], [0.25, 4.45, 4.01], [6.03, 1.57, 6.25], [5.87, 6.17, 5.32], [9.62, 4.11, 11.29], [11.18, 7.01, 3.43], [2.64, 9.62, 9.87], [4.05, 3.71, 4.35], [1.93, 10.82, 5.4], [11.04, 9.35, 4.6], [4.05, 9.32, 4.41], [0.03, 9.34, 10.11], [5.52, 6.38, 7.92], [7.88, 7.11, 6.85], [1.16, 0.89, 8.21], [4.27, 9.17, 0.52]], "Pb": [[2.31, 10.99, 3.07], [6.16, 7.58, 11.55], [1.5, 0.45, 10.58], [2.22, 5.16, 4.92], [5.88, 10.99, 1.27], [10.03, 1.53, 2.22], [1.49, 4.09, 1.52], [10.7, 10.88, 8.2], [9.04, 3.72, 5.95], [9.18, 9.24, 1.76]], "Si": [[0.44, 8.25, 3.94], [5.28, 9.83, 5.3], [4.8, 0.79, 7.01], [10.38, 2.73, 10.85], [3.97, 9.95, 10.75], [6.71, 3.22, 1.22], [4.25, 2.8, 3.02], [10.79, 10.98, 4.41], [9.14, 5.04, 0.89], [8.69, 7.87, 8.08], [1.32, 8.85, 9.29], [6.24, 7.04, 6.64], [1.55, 6.4, 10.79], [8.58, 0.23, 11.06], [10.68, 5.45, 3.58]]}}, "density": {"method": "The volume that VASP's r²SCAN+rVV10 gave after the learned potential's quench.", "known_error": "It was 4% from the measured density (root mean square) in 45 oxide glasses and dense films.", "g_per_cm3": 6.26}, "thermal_conductivity": {"method": "Calculated by the harmonic theory of Allen and Feldman, in r²SCAN+rVV10 without spin, by our plane-wave PAW DFT code. That relaxed the cell's atoms again at its volume, to 0.003 eV/Å, and found its force constants by perturbation theory, at 500 eV and Γ. They were interpolated to 4×4×4 wavevectors, with the long-ranged forces of the Born charges. A mode's diffusivity sums its couplings to the others by the heat flux, and we gave that sum's delta function a Gaussian's standard deviation of 1.1 meV, which is four spacings of the lower half of the modes. The modes have Bose–Einstein statistics, and the structure is frozen at every temperature. Anharmonicity, the long free paths of sound waves, any electrons' heat and a film's interfaces are left out.", "known_error": "It usually reads low, and it failed its check on films. For about 55 bulk oxide glasses at room temperature, it gave a median 0.8 of the measured value, and 0.65 to 1.1 for eight in ten. About a quarter of those were measured as diffusivities, which we multiplied by our own heat capacities. For 19 oxide and nitride films the median was 0.8 too, but that range was 0.5 to 1.6, and it predicted the changes between one laboratory's films no better than assuming none. In–Zn and In–Ga–Zn oxides read 0.45 to 0.75, and no oxide of Hf or Zr could be checked. Other temperatures are nearly unchecked, and the cold values can be much lower still, as Si₃N₄'s was at 100 K.", "at_300_k_w_per_m_k": 0.421, "along_x_y_and_z_at_300_k_w_per_m_k": [0.432, 0.466, 0.364], "by_temperature_w_per_m_k": {"100 K": 0.254, "150 K": 0.32, "200 K": 0.365, "250 K": 0.397, "300 K": 0.421, "400 K": 0.452, "500 K": 0.472, "600 K": 0.484}}, "dielectric_response": {"method": "Perturbation theory in r²SCAN+rVV10 by our DFT code, on a shifted 2×2×2 mesh, with the ions' part from the harmonic modes at Γ. One soft mode can dominate that part in a cell.", "known_error": "These weren't themselves checked against measurements. In 356 oxide cells both constants were a median 2% above those of a method in VASP, whose static constant erred by about 25% against measured oxides. That one was 1.6 to 1.8 times too high for five of nine films with much La or Zr, and only 0.4 to 0.6 of the four highest measured constants, those of Nb₂O₅, SrTa₂O₆, LaLuO₃ and a bismuth borate.", "electronic_dielectric_constant": 3.8, "static_dielectric_constant": 14.9, "mean_born_charges_e": {"Bi": 3.79, "O": -2.15, "Pb": 2.86, "Si": 3.36}}, "run_times": ["r²SCAN+rVV10 relaxation, perturbation theory with a field and Allen–Feldman sums in our DFT code (95 atoms): 603 s on 16 vCPUs (AMD EPYC)."]}